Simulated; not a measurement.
{"title": "C₂H₅* → H* + C₂H₄(g), at two neighbouring top atoms (In–C₂H₅ and In–H) on otherwise H-covered InN(0001)", "sort": "β-hydride elimination", "process": "epitaxy on InN from the vapour, or its doping, pretreatment or contamination", "equation": "C₂H₅* → H* + C₂H₄(g)", "surface": "H-covered InN(0001): the face that ends in In. Three top atoms in four bear H, except at the reacting site. The site is two neighbouring top atoms (In and In), of which the first bears C₂H₅ and the second H. In the equation, * marks a group on the surface.", "series": [{"series": "β-hydride elimination, as the crystal changes (reaction: C₂H₅* → H* + C₂H₄(g); face: (0001); cover of the other sites: H; site: two neighbouring top atoms; other atom's group: H)", "what_changes": "the crystal", "here": "InN, at two neighbouring top atoms (In–C₂H₅ and In–H), with one top atom in four uncovered"}], "method": {"slab": "The slab has 8 atomic layers, and was built at the bulk's r²SCAN+rVV10 lattice constants. Its lowest two layers are held, as is the underside's ending of H on three dangling bonds in four and BF₃ on the fourth. The top's reconstruction and cover were chosen, and weren't tested against others. For this record DFT relaxed all but the 45 held atoms of the slab's 132 (In₄₈B₃C₂H₂₂N₄₈F₉), in a periodic cell of 12.25 by 12.25 Å at 120° (1.30 nm²) that is 27.5 Å high.", "dft": "Plane-wave PAW DFT in our DFT code, with a cutoff of 570 eV (around which the plane waves fade out), a 2×2 mesh of k-points shifted from Γ by 0.5 and 0.5 of a step, Gaussian smearing of 0.02 eV and a dipole correction. Each gas is one molecule in a box, at the same cutoff. Structures were converged on r²SCAN+rVV10's own forces, to 0.03 eV/Å unless a doubt says otherwise, by our optimiser, in which a learned potential only chooses the next point. Each energy is then a single point with a search for lower electronic states, magnetic ones included. The values in HSE06-D3(BJ), rev-vdW-DF2, RPBE and ωB97M-V are such single points on r²SCAN+rVV10's structures, and not those methods' own minima or saddles. RPBE has no dispersion term, so can put a state that dispersion binds, as it does a large adsorbed molecule, far too high.", "search": "Paths were searched with the potential PET-MAD (PET-MAD-S 1.6, learned from r²SCAN without spin), with D3(BJ) added. From 3 choices of reacting atoms it relaxed 99 poses with the bonds half made, tried to climb from 8 of them to saddles, and drove the bonds from 10 other starts, and found 13 paths, repeats included. The choices were of these sorts: the group's β H atom goes to the In atom that bore the alkyl; the group's β H atom goes to a surface In atom that is two bonds from its site. 2 of the lowest paths were then tried in DFT. The record gives one that runs downhill from the gas if there is one, and otherwise the lowest, preferring those without side reactions. Each saddle has a negative curvature in DFT, and was followed down on both sides. A lower path, or another reaction altogether, may exist.", "zero_point_terms": "They are harmonic, from the vibrations of 11 atoms at and around the reacting bonds, with all the others held. Each is for r²SCAN+rVV10's own states, and needn't suit a method whose value is between others.", "warnings": "The optimiser's points go through the program's interface for dynamics, which can warn of a trajectory's energy whenever the search jumps to an unrelated structure. A real change of electronic state at a given structure shows against its single point, and is then listed as a doubt."}, "known_errors": ["Too few measurements were found to check this sort of step. Against 2 barriers to ethylene's leaving from ethyl groups on Si(001), with and without Ge, with zero-point terms added and the lowest of our mechanisms for each, r²SCAN+rVV10 was off by 0.06 eV on average (3% of their mean size), and too high in 1. On the same structures the error was 0.17 eV (9%) in HSE06-D3(BJ), 0.16 eV (8%) in rev-vdW-DF2, 0.59 eV (31%) in RPBE. Both references rest on desorption peaks with an assumed prefactor, and are uncertain by about 15%.", "In 94 random steps of this kind, a second search with two to four times the tries found a path more than 0.1 eV lower, or one with no barrier, in 6, where barriers averaged 1.0 eV. Six slower ones hadn't ended, and neither search can find a mechanism that wasn't among its routes.", "On our structures, mostly of non-metals, VASP's single points repeated 133 of r²SCAN+rVV10's barriers to 0.008 eV on average (1% of their mean size), and 159 reaction energies to 0.012 eV (1%). A finer k-mesh moved such values by under 0.01 eV on average (under 1%), and by 0.17 eV at most.", "Energies are electronic ones, extrapolated to no smearing, with no zero-point, thermal or entropy terms and no spin–orbit coupling. They hold for this slab and coverage, and the slab's size wasn't varied for this case."], "reacting_bonds": {"site_and_mechanism": "the group's β H atom goes to the In atom that bore the alkyl", "bonds_to_form": ["H129–In6"], "bonds_to_break": ["C127–H129", "In6–C126"], "bonds_free_to_break_or_stay": ["In6–C127"]}, "outcome": "Two saddles were found on the path. The path's largest rise is from the surface before the step to the products apart.", "values": [{"quantity": "barrier", "definition": "The energy of saddle 1 less that of the surface before the step. It's the path's largest rise from a minimum to a later saddle. In HSE06-D3(BJ) and RPBE, another of the path's saddles or minima gives a larger value, which is the one given.", "eV": {"r²SCAN+rVV10": 1.11, "HSE06-D3(BJ)": 1.18, "rev-vdW-DF2": 1.11, "RPBE": 1.12}, "agreement": "The slab's 3 methods with dispersion span 0.07 eV, or 6% of r²SCAN+rVV10's value.", "zero_point_term_to_add_eV": {"r²SCAN+rVV10": -0.03}}, {"quantity": "reverse barrier, out of an earlier well", "definition": "The energy of saddle 1 less that of intermediate 2. It's the largest such rise on the way back from the path's end. Intermediate 2 comes before the step's own change is complete, and from the path's end back to it the largest rise is only 0.37 eV in r²SCAN+rVV10.", "eV": {"r²SCAN+rVV10": 1.05, "HSE06-D3(BJ)": 1.1, "rev-vdW-DF2": 1.05, "RPBE": 1.01}, "agreement": "The slab's 3 methods with dispersion span 0.05 eV, or 5% of r²SCAN+rVV10's value.", "zero_point_term_to_add_eV": {"r²SCAN+rVV10": -0.03}}, {"quantity": "largest rise", "definition": "Each method's own largest rise from one state to a later one, between the reactants and the products, among the states that it calculated. In r²SCAN+rVV10 it's from the surface before the step to the products apart.", "eV": {"r²SCAN+rVV10": 1.57, "HSE06-D3(BJ)": 1.65, "rev-vdW-DF2": 1.39, "RPBE": 1.12}, "agreement": "The slab's 3 methods with dispersion span 0.26 eV, or 17% of r²SCAN+rVV10's value.", "zero_point_term_to_add_eV": {"r²SCAN+rVV10": -0.2}}, {"quantity": "reaction energy", "definition": "The energy of the products apart less that of the surface before the step. It's negative where the step releases energy. The surface after was relaxed from this path's end, and may not be in its lowest form.", "eV": {"r²SCAN+rVV10": 1.57, "HSE06-D3(BJ)": 1.65, "rev-vdW-DF2": 1.39, "RPBE": 0.87}, "agreement": "The slab's 3 methods with dispersion agree on the sign, and span 0.26 eV, or 17% of r²SCAN+rVV10's value. RPBE, without dispersion, has the same sign as r²SCAN+rVV10.", "zero_point_term_to_add_eV": {"r²SCAN+rVV10": -0.2}}, {"quantity": "reaction energy before anything leaves", "definition": "The energy of the path's end less that of the surface before the step.", "eV": {"r²SCAN+rVV10": 0.7, "HSE06-D3(BJ)": 0.72, "rev-vdW-DF2": 0.69, "RPBE": 0.79}, "agreement": "The slab's 3 methods with dispersion agree on the sign, and span 0.03 eV, or 4% of r²SCAN+rVV10's value. RPBE, without dispersion, has the same sign as r²SCAN+rVV10.", "zero_point_term_to_add_eV": {"r²SCAN+rVV10": -0.13}}, {"quantity": "desorption energy of what leaves", "definition": "The energy of the products apart less that of the path's end. It includes the surface's relaxation afterwards, and no barrier to it was searched for.", "eV": {"r²SCAN+rVV10": 0.86, "HSE06-D3(BJ)": 0.93, "rev-vdW-DF2": 0.7, "RPBE": 0.08}, "agreement": "The slab's 3 methods with dispersion agree on the sign, and span 0.23 eV, or 27% of r²SCAN+rVV10's value. RPBE, without dispersion, has the same sign as r²SCAN+rVV10.", "zero_point_term_to_add_eV": {"r²SCAN+rVV10": -0.07}}], "rate_constants": {"about": "log₁₀ of rates in s⁻¹ over one saddle at one site, by harmonic transition-state theory. Each takes its method's energies, and r²SCAN+rVV10's quantum vibrations of the atoms that the zero-point terms cover, with those under 50 cm⁻¹ raised to that. The spread is that of the methods with dispersion. It isn't the whole error, since tunnelling, other paths, anharmonic motion and the other atoms' entropy are left out. None is given where a barrier is too low for the theory, or from a molecule that the method binds by under 3kT. They haven't been checked against measurements, and aren't rates of growth or etching.", "tables": [{"of": "From the surface before the step over saddle 1. The products lie above this saddle, so the whole step can be far slower.", "rates": [{"celsius": 400, "log10_per_second": {"r²SCAN+rVV10": 4.7, "HSE06-D3(BJ)": 4.3, "rev-vdW-DF2": 4.7, "RPBE": 4.8}, "spread_in_decades": 0.4}, {"celsius": 550, "log10_per_second": {"r²SCAN+rVV10": 6.2, "HSE06-D3(BJ)": 5.8, "rev-vdW-DF2": 6.2, "RPBE": 6.3}, "spread_in_decades": 0.4}, {"celsius": 700, "log10_per_second": {"r²SCAN+rVV10": 7.3, "HSE06-D3(BJ)": 6.9, "rev-vdW-DF2": 7.2, "RPBE": 7.3}, "spread_in_decades": 0.4}]}, {"of": "Backwards from intermediate 2 over saddle 1.", "rates": [{"celsius": 400, "log10_per_second": {"r²SCAN+rVV10": 5.3, "HSE06-D3(BJ)": 4.9, "rev-vdW-DF2": 5.3, "RPBE": 5.6}, "spread_in_decades": 0.4}, {"celsius": 550, "log10_per_second": {"r²SCAN+rVV10": 6.7, "HSE06-D3(BJ)": 6.4, "rev-vdW-DF2": 6.7, "RPBE": 7.0}, "spread_in_decades": 0.3}, {"celsius": 700, "log10_per_second": {"r²SCAN+rVV10": 7.7, "HSE06-D3(BJ)": 7.4, "rev-vdW-DF2": 7.7, "RPBE": 7.9}, "spread_in_decades": 0.3}]}]}, "notes": ["Where two minima follow each other on the path, the saddle between them wasn't located. They can differ in conformation or in bonding."], "states": {"about": "All of these are r²SCAN+rVV10's, unless a key names another method. An atom's number is its place in the cell, and a bonded neighbour is any atom within about 1.3 times the sum of the covalent radii, which at a saddle can be a mere contact. Energies count from the surface before the step, with any arriving gas far away. An imaginary wavenumber is from DFT's curvature along a direction that the optimiser's model gave, so its size is a lower limit. Stiff vibrations are the harmonic ones above 1300 cm⁻¹, of the atoms around the reacting bonds alone. A slab's gap and edges are those of the whole thin slab at its k-points, surface states and underside included, so they aren't the material's own. Those points omit Γ, so they can overstate even the slab's gap, and serve only to compare states. Where a molecule has no bound empty level, its LUMO is a state of its box. The dipole is the whole cell's, and is positive where its positive end is on top.", "in_order": [{"state": "the surface before the step", "is": "a minimum", "energy_eV": 0.0, "lengths_Å": {"H129–In6": 3.29, "C127–H129": 1.1, "In6–C126": 2.2, "In6–C127": 3.11}, "bonded_neighbours_Å": {"In6": "C126 2.20, N17 2.20, N20 2.20, N16 2.21", "C126": "H131 1.09, H132 1.09, C127 1.53, In6 2.20", "C127": "H128 1.09, H130 1.10, H129 1.10, C126 1.53", "H129": "C127 1.10"}, "bader_charges_e": {"In6": 1.42, "C126": -0.31, "C127": 0.02, "H129": -0.05}, "gap_eV": {"r²SCAN+rVV10": 1.36, "HSE06-D3(BJ)": 1.98}, "band_edges_from_the_vacuum_eV": {"r²SCAN+rVV10": {"highest_filled": -6.34, "lowest_empty": -4.98}, "HSE06-D3(BJ)": {"highest_filled": -6.8, "lowest_empty": -4.82}}, "dipole_e_Å": 0.97}, {"state": "the path's start", "is": "a minimum", "energy_eV": 0.0, "lengths_Å": {"H129–In6": 3.32, "C127–H129": 1.1, "In6–C126": 2.2, "In6–C127": 3.12}}, {"state": "saddle 1", "is": "a saddle", "energy_eV": 1.11, "lengths_Å": {"H129–In6": 2.71, "C127–H129": 1.1, "In6–C126": 2.57, "In6–C127": 2.8}, "angles_deg": {"C127–H129–In6": 83, "C126–In6–H129": 50, "C127–In6–H129": 23}, "imaginary_wavenumber_per_cm": 222, "bonded_neighbours_Å": {"In6": "N20 2.13, N17 2.14, N16 2.20, C126 2.57", "C126": "H132 1.09, H131 1.10, C127 1.55, In10 2.54, In6 2.57", "C127": "H130 1.09, H128 1.10, H129 1.10, C126 1.55", "H129": "C127 1.10"}, "bader_charges_e": {"In6": 1.53, "C126": -0.45, "C127": 0.01, "H129": -0.02}, "gap_eV": {"r²SCAN+rVV10": 1.1, "HSE06-D3(BJ)": 1.67}, "dipole_e_Å": 1.06, "other_bonds_since_the_reactants": "In10–C126 formed"}, {"state": "intermediate 1", "is": "a minimum", "energy_eV": 0.06, "lengths_Å": {"H129–In6": 2.75, "C127–H129": 1.1, "In6–C126": 3.89, "In6–C127": 3.13}, "other_bonds_since_the_reactants": "In10–C126 formed"}, {"state": "intermediate 2", "is": "a minimum", "energy_eV": 0.06, "lengths_Å": {"H129–In6": 2.65, "C127–H129": 1.1, "In6–C126": 3.9, "In6–C127": 3.14}, "bonded_neighbours_Å": {"In6": "N20 2.09, N17 2.11, N16 2.13", "C126": "H131 1.09, H132 1.09, C127 1.52, In10 2.20", "C127": "H128 1.09, H130 1.10, H129 1.10, C126 1.52", "H129": "C127 1.10"}, "bader_charges_e": {"In6": 1.49, "C126": -0.31, "C127": 0.02, "H129": -0.06}, "gap_eV": {"r²SCAN+rVV10": 1.34, "HSE06-D3(BJ)": 1.94}, "dipole_e_Å": 0.98, "other_bonds_since_the_reactants": "In10–C126 formed"}, {"state": "saddle 2", "is": "a saddle", "energy_eV": 1.08, "lengths_Å": {"H129–In6": 1.8, "C127–H129": 1.78, "In6–C126": 4.0, "In6–C127": 3.43}, "angles_deg": {"C127–H129–In6": 146, "C126–In6–H129": 36, "C127–In6–H129": 17}, "imaginary_wavenumber_per_cm": 554, "stiff_vibrations_per_cm": [1438, 1500, 1596, 3057, 3138, 3150, 3236], "bonded_neighbours_Å": {"In6": "H129 1.80, N20 2.17, N17 2.17, N16 2.17", "C126": "H132 1.09, H131 1.09, C127 1.38, In10 2.39", "C127": "H128 1.08, H130 1.08, C126 1.38", "H129": "In6 1.80"}, "bader_charges_e": {"In6": 1.41, "C126": -0.24, "C127": -0.02, "H129": -0.29}, "gap_eV": {"r²SCAN+rVV10": 1.33, "HSE06-D3(BJ)": 1.96}, "dipole_e_Å": 1.13, "other_bonds_since_the_reactants": "In10–C126 formed"}, {"state": "the path's end", "is": "a minimum", "energy_eV": 0.7, "lengths_Å": {"H129–In6": 1.73, "C127–H129": 3.04, "In6–C126": 4.82, "In6–C127": 3.75}, "stiff_vibrations_per_cm": [1366, 1459, 1627, 1761, 3095, 3107, 3185, 3211], "bonded_neighbours_Å": {"In6": "H129 1.73, N17 2.18, N20 2.19, N16 2.20", "C126": "H131 1.09, H132 1.09, C127 1.34, In10 2.71", "C127": "H130 1.09, H128 1.09, C126 1.34", "H129": "In6 1.73"}, "bader_charges_e": {"In6": 1.4, "C126": -0.12, "C127": -0.1, "H129": -0.36}, "gap_eV": {"r²SCAN+rVV10": 1.38, "HSE06-D3(BJ)": 2.0}, "dipole_e_Å": 1.08, "other_bonds_since_the_reactants": "In10–C126 formed"}, {"state": "the surface after the step", "is": "a minimum", "lengths_Å": {"H129–In6": 1.73}, "stiff_vibrations_per_cm": [1777], "bonded_neighbours_Å": {"In6": "H129 1.73, N17 2.18, N16 2.20, N20 2.20", "H129": "In6 1.73"}, "bader_charges_e": {"In6": 1.39, "H129": -0.34}, "gap_eV": {"r²SCAN+rVV10": 1.37, "HSE06-D3(BJ)": 1.99}, "band_edges_from_the_vacuum_eV": {"r²SCAN+rVV10": {"highest_filled": -6.63, "lowest_empty": -5.27}, "HSE06-D3(BJ)": {"highest_filled": -7.07, "lowest_empty": -5.08}}, "dipole_e_Å": 0.76}, {"state": "the leaving gas", "is": "a molecule of C₂H₄", "stiff_vibrations_per_cm": [1387, 1471, 1683, 3120, 3139, 3196, 3225], "bonded_neighbours_Å": {"C126": "H132 1.08, H131 1.08, C127 1.32", "C127": "H128 1.08, H130 1.08, C126 1.32"}, "bader_charges_e": {"C126": -0.03, "C127": -0.03}, "homo_lumo_gap_eV": {"r²SCAN+rVV10": 6.24, "HSE06-D3(BJ)": 7.1}}]}, "structures": {"about": "Positions in Å of the reacting groups and the atoms that hold them, with the vacuum along +z. The slab is periodic in its plane, so two bonded atoms may be printed a cell apart. The minima and saddles are r²SCAN+rVV10's.", "the path's start": "In6 4.07 3.50 17.42; In10 4.08 7.08 16.89; N16 5.15 1.79 16.53; N17 2.04 3.54 16.57; N20 5.11 5.26 16.60; C126 4.05 2.97 19.55; C127 4.06 1.47 19.78; H128 3.18 0.98 19.35; H129 4.98 1.00 19.40; H130 4.02 1.21 20.85; H131 4.92 3.43 20.02; H132 3.16 3.42 19.99", "saddle 1": "In6 4.05 3.77 17.17; In10 4.07 6.90 17.16; N16 5.07 1.88 16.65; N17 2.01 3.55 16.58; N20 5.27 5.31 16.36; C126 3.87 5.37 19.17; C127 3.88 4.02 19.96; H128 2.99 3.42 19.75; H129 4.77 3.41 19.76; H130 3.88 4.21 21.04; H131 4.77 5.91 19.50; H132 3.00 5.93 19.51", "saddle 2": "In6 4.08 3.59 17.27; In10 4.10 7.04 17.18; N16 5.12 1.80 16.59; N17 2.03 3.54 16.56; N20 5.15 5.30 16.50; C126 4.08 6.86 19.56; C127 4.06 5.58 20.07; H128 3.12 5.15 20.42; H129 4.05 4.17 18.98; H130 4.97 5.12 20.42; H131 5.01 7.42 19.64; H132 3.16 7.45 19.63", "the path's end": "In6 4.07 3.52 17.38; In10 4.08 7.07 17.12; N16 5.13 1.79 16.54; N17 2.04 3.54 16.57; N20 5.11 5.28 16.59; C126 4.08 7.72 19.75; C127 4.07 6.38 19.81; H128 3.14 5.82 19.85; H129 4.10 3.42 19.11; H130 4.99 5.81 19.87; H131 5.01 8.28 19.77; H132 3.15 8.29 19.75"}, "run_times": ["relaxations with the learned potential PET-MAD and D3(BJ) (132 atoms): 38 s on 8 vCPUs (AMD EPYC).", "search for the step's paths with the learned potential PET-MAD and D3(BJ) (132 atoms): 2,243 s on 16 vCPUs (AMD EPYC).", "r²SCAN+rVV10 relaxation in our DFT code, with the learned potential PET-MAD choosing the steps, 2 runs (126 to 132 atoms): 83 to 210 s each on 16 vCPUs (AMD EPYC, Intel Xeon).", "r²SCAN+rVV10 single point in our DFT code, with a search for lower electronic states, 8 runs (126 to 132 atoms): 212 to 369 s each on 16 vCPUs (AMD EPYC, Intel Xeon).", "r²SCAN+rVV10 search for saddles and their ends in our DFT code, with the learned potential PET-MAD choosing the steps (132 atoms): 4,290 s on 16 vCPUs (Intel Xeon).", "r²SCAN+rVV10 relaxation of a molecule in our DFT code, with the learned potential PET-MAD choosing the steps (6 atoms): 27 s on 8 vCPUs (AMD EPYC).", "r²SCAN+rVV10 single point of a molecule in our DFT code, with a search for lower electronic states (6 atoms): 75 s on 8 vCPUs (AMD EPYC 9755).", "rev-vdW-DF2 single point of a molecule in our DFT code, with a search for lower electronic states (6 atoms): 37 s on 8 vCPUs (AMD EPYC 9755).", "RPBE single point of a molecule in our DFT code, with a search for lower electronic states (6 atoms): 7 s on 8 vCPUs (AMD EPYC).", "HSE06-D3(BJ) single point of a molecule in our DFT code, with a search for lower electronic states (6 atoms): 28 s on 8 vCPUs (AMD EPYC 9755).", "rev-vdW-DF2 single point in our DFT code, with a search for lower electronic states, 2 runs (132 atoms): 123 to 257 s each on 16 vCPUs (AMD EPYC, Intel Xeon).", "RPBE single point in our DFT code, with a search for lower electronic states, 2 runs (132 atoms): 106 to 202 s each on 16 vCPUs (AMD EPYC, AMD EPYC 9755).", "HSE06-D3(BJ) single point in our DFT code, with a search for lower electronic states, 2 runs (132 atoms): 30 s each on one H100.", "rev-vdW-DF2 single points on 4 structures in our DFT code, with a search for lower electronic states (132 atoms): 629 s on 16 vCPUs (AMD EPYC).", "RPBE single points on 4 structures in our DFT code, with a search for lower electronic states (132 atoms): 467 s on 16 vCPUs (AMD EPYC).", "HSE06-D3(BJ) single points on 4 structures in our DFT code, with a search for lower electronic states (132 atoms): 8,865 s on 16 vCPUs (Intel Xeon).", "r²SCAN+rVV10 force constants by finite differences in our DFT code, 6 runs (126 to 132 atoms): 1,001 to 2,923 s each on 16 vCPUs (AMD EPYC, Intel Xeon, Intel Xeon 6975P-C).", "r²SCAN+rVV10 force constants by finite differences in our DFT code (6 atoms): 68 s on 8 vCPUs (AMD EPYC).", "ωB97M-V single point in our DFT code, with a search for lower electronic states (132 atoms): 84 s on one H100."]}